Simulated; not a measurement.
{"formula": "CuC10N3H9Cl2", "space_group": "C2", "property": "Bader charges", "method": {"name": "r²SCAN+rVV10, with Bader's analysis of the density", "program": "our DFT code", "known_error": "In our tests on over 100 crystals, our DFT code's and VASP's mean charges of an element differed by 0.01 e in the median, and by about 0.3 e at most, in perchlorates, where our DFT code's match a calculation with all the electrons."}, "notes": ["Sites are numbered by element in the order of the structure's list, and are given only where an element's atoms differ by 0.05 e or more.", "A Bader charge is not an oxidation state: in a salt it's usually smaller, and in an alloy it also counts how the atoms share the space.", "Our own script averages the atoms' charges, and gives any maximum of the density on a bond between two like atoms of a non-metal or metalloid to those atoms.", "The remaining notes are on the crystal's structure and ground state.", "r²SCAN binds monovalent Cu in halides too weakly against divalent Cu and the metal, by 0.3 to 0.5 eV for each Cu atom in our tests against measurement. So it makes the real CuCl, CuBr and CuI unstable, and halides with less Cu too stable.", "Without a U, the gap in r²SCAN+rVV10 of a compound with moments on an open d shell can be several times too narrow.", "r²SCAN+rVV10 can choose the wrong magnetic order, or give one to a crystal that really has none."], "caution": "The crystal's structure or ground state is in some doubt; see the notes after the results.", "structure": {"cell": {"a": 14.042, "b": 7.662, "c": 4.98, "beta": 94.01}, "sites": [["Cu", "2a", 0, 0.0024, 0], ["C", "4c", 0.0589, 0.6546, 0.2012], ["C", "4c", 0.1048, 0.541, 0.39], ["C", "4c", 0.1292, 0.893, 0.423], ["C", "4c", 0.1633, 0.6093, 0.5971], ["C", "4c", 0.1759, 0.7895, 0.6155], ["N", "2a", 0, 0.5821, 0], ["N", "4c", 0.0715, 0.8283, 0.2184], ["H", "2a", 0, 0.449, 0], ["H", "4c", 0.0926, 0.4019, 0.3704], ["H", "4c", 0.1358, 0.0336, 0.4285], ["H", "4c", 0.1978, 0.523, 0.7462], ["H", "4c", 0.2205, 0.8487, 0.7763], ["Cl", "4c", 0.1169, 0.1944, 0.9356]], "relaxed_in": "r²SCAN+rVV10", "starting_structure": "a measured one from the Crystallography Open Database"}, "values": {"mean_charges_e": {"Cu": 1.03, "C": 0.3, "N": -1.33, "H": 0.15, "Cl": -0.66}, "charges_of_unlike_sites_e": {"C1": 1.03, "C2": 0.0, "C3": 0.47, "C4": -0.02, "C5": 0.0, "H1": 0.48, "H2": 0.11, "H3": 0.12, "H4": 0.09, "H5": 0.1}, "mean_basin_volumes_Å3": {"Cu": 12.4, "C": 9.8, "N": 12.5, "H": 5.8, "Cl": 33.0}}, "ground_state": {"method": "r²SCAN+rVV10", "program": "our DFT code", "energy_above_hull_meV_per_atom": 228, "magnetic_order": "ferromagnetic", "kind_of_order_is_decided_in_this_method": false}, "notes_on_the_results": {"notes": ["The remaining notes are on the crystal's structure and ground state.", "Its volume ends 6% smaller than in the measured structure from which it began. The calculation leaves out thermal and zero-point expansion.", "The magnetic order is undecided, since the lowest states are too close to rank with confidence.", "The gap depends on the order: in r²SCAN+rVV10 and on the same k-points, another state, with opposed spins and no net moment, has a gap that is 0.06 eV wider."]}, "run_times": {"this_property": ["Our DFT code, r²SCAN+rVV10 single point with Bader charges (25 atoms, 192 k-points, spin-polarised): 52 s on 16 vCPUs (AMD EPYC)."]}}